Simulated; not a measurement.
{"formula": "CuZrTiSe4", "space_group": "Imma", "property": "Bader charges", "method": {"name": "r²SCAN, with Bader's analysis of the density", "program": "our DFT code", "known_error": "In our tests on over 100 crystals, our DFT code's and VASP's mean charges of an element differed by 0.01 e in the median, and by about 0.3 e at most, in perchlorates, where our DFT code's match a calculation with all the electrons."}, "notes": ["A Bader charge is not an oxidation state: in a salt it's usually smaller, and in an alloy it also counts how the atoms share the space.", "Our own script averages the atoms' charges, and gives any maximum of the density on a bond between two like atoms of a non-metal or metalloid to those atoms.", "Electrons between the atoms, as in an electride, count as an atom's unless the density has a maximum there.", "The remaining notes are on the crystal's structure and ground state.", "Without a U, r²SCAN can turn an insulating sulfide or selenide with moments into a metal, as r²SCAN did GaV₄S₈ in our tests, though most such metals had no gap in HSE06 either.", "r²SCAN can give a metal moments that are too large, or that the real one lacks, and can choose the wrong order."], "structure": {"cell": {"a": 7.563, "b": 7.647, "c": 10.735}, "sites": [["Cu", "4e", 0, 0.25, 0.6301], ["Zr", "4a", 0, 0, 0], ["Ti", "4c", 0.25, 0.25, 0.25], ["Se", "8h", 0, 0.0125, 0.2507], ["Se", "8i", 0.25, 0.25, 0.4941]], "relaxed_in": "r²SCAN", "starting_structure": "a calculated one from the Alexandria database"}, "values": {"mean_charges_e": {"Cu": 0.48, "Zr": 1.99, "Ti": 1.63, "Se": -1.03}, "mean_basin_volumes_Å3": {"Cu": 15.1, "Zr": 13.6, "Ti": 10.6, "Se": 29.0}}, "ground_state": {"method": "r²SCAN", "program": "our DFT code", "energy_above_hull_meV_per_atom": 30, "magnetic_order": "ferromagnetic"}, "run_times": {"this_property": ["Our DFT code, r²SCAN single point with Bader charges (14 atoms, 320 k-points, spin-polarised): 45 s on 16 vCPUs (AMD EPYC)."]}}